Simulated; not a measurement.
{"formula": "CeZnGeO", "space_group": "P4/nmm", "property": "optical response and colour of a metal", "method": {"name": "r²SCAN", "program": "dft", "known_error": "In our tests on 21 metals, its reflectance near 633 nm missed the measured one by 4 percentage points in the median, but by 19 to 28 in copper, TiN and AuAl₂, and in an earlier test by 38 in VN."}, "notes": ["The spectrum is that of independent particles, without local fields or spin–orbit coupling. The free electrons' damping isn't calculated, but taken as 0.1 eV. The transitions between bands are smeared by 0.1 eV, and their lifetimes, which would smooth peaks and dips, are left out.", "A reflectance is a flat surface's at normal incidence, and the colour is that of its mirror reflection in daylight. They and ε are means over polarisations. The film is free-standing and has that mean ε, and the sunlight is AM1.5G. The sphere is far smaller than the wavelength, and a value for a range is a mean over photon energy. The dip is the lowest clear local minimum from 390 to 750 nm, and its place is only rough.", "These are the figures of the magnetic order that is given, and can change much with that order. The plasma energy and colour can be far off if the moments are false. Correlation, which makes the electrons of a narrow f band heavier, is left out, so the real plasma energies are probably lower. r²SCAN misplaces the f levels of Ce, so the transitions from or to them are unreliable.", "The lowest plasmon is taken as the first energy at which ε₁ rises through zero with an ε₂ under 2, or under 5 if that zero is sharp. The strongest peak of energy loss can lie far higher. Over 8 eV ε₁ often grazes zero, so the plasmon can be many eV wide, and another zero could have counted. Its energy hasn't been tested against measurement.", "The remaining notes are on the crystal's structure and ground state.", "r²SCAN leaves the 4f electron of trivalent Ce at the Fermi level, which can make an insulator a metal. A partly filled 4f shell has several states in r²SCAN, and a calculation can end in one that is up to 0.1 eV per atom above the lowest.", "r²SCAN can give a metal moments that are too large, or that the real one lacks, and can choose the wrong order."], "caution": "The crystal's structure or ground state is in some doubt; see the notes after the results.", "values": {"unscreened_plasma_energy_of_free_electrons_eV": 1.17, "least_unscreened_plasma_energy_over_polarisations_eV": 0.39, "polarisation_of_plasmon_and_onset": "across c", "lowest_plasmon_eV": 14.34, "interband_onset_eV": null, "reflectance_percent": {"450 nm": 22, "550 nm": 44, "633 nm": 55, "650 nm": 56}, "permittivity_at_633_nm": {"ε1": -4.3, "ε2": 14}, "dip_in_reflectance": {"wavelength_nm": 470, "reflectance_percent": 21}, "interband_ε2": {"0.5 eV": 41, "0.75 eV": 59, "1 eV": 32, "1.25 eV": 25, "1.5 eV": 22, "2 eV": 13, "3 eV": 5.4, "5 eV": 11}, "plasmonic_quality_−ε1/ε2_at_633_nm": 0.31, "colour_CIELAB": {"L*": 72, "a*": 6, "b*": 28, "C*": 29}, "sunlight_absorbed_by_an_opaque_piece_percent": 50, "daylight_through_a_10_nm_film_percent": 47, "width_of_hyperbolic_range_eV": 0.0, "absorption_of_a_small_sphere_in_water_um2_per_um3": {"400 to 700 nm": 19, "700 to 1350 nm": 5.9}, "mean_interband_ε2_from_800_to_2500_nm": 36}, "structure": {"origin_choice": 2, "cell": {"a": 3.985, "c": 8.784}, "sites": [["Ce", "2c", 0.25, 0.25, 0.3608], ["Zn", "2a", 0.75, 0.25, 0], ["Ge", "2c", 0.25, 0.25, 0.8194], ["O", "2b", 0.75, 0.25, 0.5]], "relaxed_in": "r²SCAN", "starting_structure": "a calculated one from the Alexandria database"}, "ground_state": {"method": "r²SCAN", "program": "dft", "energy_above_hull_meV_per_atom": 0, "magnetic_order": "antiferromagnetic"}, "notes_on_the_results": {"notes": ["The free electrons' plasma energy is 1.17 eV (1.4 across c and 0.4 along c). The plasmon is given for light polarised across c, where the crystal conducts best. That polarisation's ε₁ first rises through zero at 0.14 eV, but with an ε₂ of 50 that is too damped to count as a plasmon. The lowest zero that is sharp, or has little loss, is the plasmon at 14.34 eV.", "Up to 8 eV, the mean ε₂ of the transitions between bands has local peaks of 61 at 0.7 eV and 17 at 4.2 eV. For light polarised across c, the ε₂ of the transitions between bands is already over 1 at 0.3 eV, the lowest energy that is looked at, so no onset is given. A clear window, in which it stays under 1 just above the plasmon, is looked for only where the plasmon lies under 5 eV.", "Between 0.5 and 5 eV, a small sphere of it in water absorbs with its most prominent peak at 2.36 eV, where its cross-section for each volume is 34 μm² per μm³ and ε is −0.26 + 5.4i for the polarisation that absorbs most. By 5 eV that cross-section has risen further, to 54. The sphere's plasmon needs ε₁ near −3.5 and a small ε₂.", "From 0.81 eV to 1.69 eV, ε₁ is negative for one polarisation and positive for another, and that is the widest of several such stretches. But to count as hyperbolic it has to be larger in size than ε₂ in both, and no such range is 0.05 eV wide. Within that stretch it comes nearest at 1.16 eV, where ε is −3.2 + 28i across c and 14 + 26i along c.", "The remaining notes are on the crystal's structure and ground state.", "One compound that might be among its lowest competing phases, Ce₁₆O₂₇ (from the Materials Project, space group P1, with 86 atoms in its primitive cell), went uncalculated, so the energy above the hull may be too low."]}, "run_times": {"this_property": ["r²SCAN single point with independent-particle optics (8 atoms, 648 k-points, 66 empty bands, k·p interpolation between the k-points, spin-polarised): 26 min on 16 vCPUs (Intel Xeon)."]}}